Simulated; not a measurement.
{"formula": "CaAs2P", "space_group": "P-1", "property": "plasma frequency and Fermi velocity", "method": {"name": "r²SCAN", "program": "The DFT code and BoltzTraP2 26.3.1", "known_error": "In our tests on 28 metals, its plasma frequencies missed the measured ones by 13% in the median and were mostly too high, most of all in the magnets Fe and FeSn, at 1.7 and 2.6 times the measured."}, "caution": "Some of these results are doubtful; see the notes after them.", "values": {"plasma_frequency_eV": null, "rms_fermi_velocity_1e5_m_per_s": null, "resistivity_times_mean_free_path_1e-16_ohm_m2": null}, "structure": {"cell": {"a": 5.846, "b": 5.788, "c": 5.871, "alpha": 80.14, "beta": 69.26, "gamma": 75.82}, "sites": [["Ca", "2i", 0.1449, 0.1865, 0.1474], ["As", "2i", 0.2845, 0.1018, 0.6062], ["As", "2i", 0.3151, 0.6414, 0.1113], ["P", "2i", 0.3049, 0.5022, 0.5103]], "relaxed_in": "r²SCAN", "starting_structure": "a calculated one, made by putting other elements into a structure from the Materials Project or the Crystallography Open Database and relaxing it with the learned potential PET-OMat"}, "ground_state": {"method": "r²SCAN", "program": "dft", "energy_above_hull_meV_per_atom": 5, "magnetic_order": "none"}, "notes_on_the_results": {"notes": ["BoltzTraP2 interpolated the bands from 14198 irreducible k-points. The sums over the Fermi surface are at 300 K, without spin–orbit coupling. The plasma frequency is Drude's, unscreened. All electrons are taken to have one mean free path λ, which isn't calculated. Correlations that make electrons heavier are left out. The figures below failed a check, so they are only a guide, and aren't given as values.", "The plasma frequency is 0.29 eV at 12° from [01−1], 0.20 at 21° from the normal to the bc plane and 0.14 at 15° from [111], with a root mean square of 0.22. The root-mean-square velocity is 2.77 × 10⁵ m/s. On their own k-mesh, these sums have 0.005 states per eV and atom at the Fermi level.", "The resistivity times λ is 1700 × 10⁻¹⁶ Ω m² at 11° from [01−1], 4400 at 14° from the normal to the bc plane and 6400 at 18° from [111], with a harmonic mean of 3100. A product of over 999 isn't given as a value, since it is only rough, and the k-mesh's noise can make it far too low.", "With under 0.02 states per eV and atom at the Fermi level the sums are unsure, since the k-meshes may miss or misjudge such small pockets of carriers. The valence and conduction bands overlap by next to nothing, if at all, so the number of carriers depends strongly on the temperature.", "These figures aren't settled: between the two densest k-meshes that were used, the lowest, the middle and the highest plasma frequency differ by 0.01, 0.01 and 0.03 eV, and their root mean square by 7%.", "A plasma frequency under 0.2 eV may be mostly the k-mesh's noise.", "The remaining notes are on the crystal's structure and ground state.", "The ground state's bands, in r²SCAN, touch or overlap only slightly, and that functional can close a real gap."]}, "run_times": {"this_property": ["r²SCAN single point with band energies, 14 runs (8 atoms, 140 k-points): from 10 s (bands at 320 k-points) to 42 s (bands at 2,839 k-points) on 16 vCPUs (AMD EPYC), summing to 6.1 min.", "BoltzTraP2, band interpolation and Boltzmann transport, 3 runs (8 atoms, 2 bands): from 2 s (226 irreducible k-points) to 11 s (1,730 irreducible k-points) on 4 vCPUs (Intel Xeon), summing to 16 s.", "BoltzTraP2, band interpolation and Boltzmann transport, 2 runs (8 atoms, 2 bands): 52 s (5,018 irreducible k-points) and 11 min (14,198 irreducible k-points) on 32 vCPUs (AMD EPYC).", "Together these used 7.8 vCPU-hours."]}}